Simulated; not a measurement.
{"formula": "AgBiIn4S8", "space_group": "R3m", "property": "band gap under pressure", "method": {"name": "r²SCAN, from cells of slightly less and more volume with the shape and atoms relaxed, at 0 K", "program": "dft", "known_error": "In our tests of r²SCAN on nine mostly stiff crystals without moments, the gap's dE/d ln V was on average 1.0 eV from the measured one and its dE/dP 7 meV per GPa, though a soft crystal's error per GPa can be many times that."}, "notes": ["The slopes leave out spin–orbit coupling, which can change them.", "The remaining notes are on the crystal's structure and ground state.", "r²SCAN puts Cu's and Ag's filled d levels too high, so such a compound's gap is typically 0.6 to 1.1 eV too narrow, and can close."], "caution": "Some of these results are doubtful; see the notes after them.", "structure": {"cell": {"a": 7.782, "c": 19.203}, "sites": [["Ag", "3a", 0, 0, 0], ["Bi", "3a", 0, 0, 0.3663], ["In", "3a", 0, 0, 0.7494], ["In", "9b", 0.1595, 0.8405, 0.2069], ["S", "3a", 0, 0, 0.1308], ["S", "3a", 0, 0, 0.6152], ["S", "9b", 0.1611, 0.8389, 0.4648], ["S", "9b", 0.1732, 0.8268, 0.9487]], "relaxed_in": "r²SCAN", "starting_structure": "a calculated one from the Alexandria database"}, "values": {"gap_slope_with_pressure_meV_per_GPa": 12.0, "gap_slope_with_log_volume_eV": -0.81, "least_direct_gap_slope_with_log_volume_eV": -1.18, "hydrostatic_bulk_modulus_GPa": 67.2}, "ground_state": {"method": "r²SCAN", "program": "dft", "energy_above_hull_meV_per_atom": 22, "band_gap_eV": 0.36, "band_gap_with_spin_orbit_eV": 0.33, "magnetic_order": "none"}, "notes_on_the_results": {"notes": ["With 1% less and more volume (steps of 0.01 in ln V), and the shape and atoms relaxed, the pressure changes by +0.69 and −0.65 GPa, which is a bulk modulus of 67.2 GPa. Each 1% of volume changes a by 0.34% and c by 0.32%.", "The r²SCAN gap changes by +8 meV when squeezed and by −8 meV when stretched, so dE/d ln V is −0.81 eV and dE/dP is 12.0 meV per GPa.", "The least direct gap changes by +13 meV when squeezed and by −11 meV when stretched, so its dE/d ln V is −1.18 eV and its dE/dP is 17.6 meV per GPa.", "A slope of under 1 eV in the volume is within the method's error, so even its sign is unsure."]}, "run_times": {"this_property": ["r²SCAN relaxation in a fixed cell, 5 runs (14 atoms, 5×5×5 k-mesh): from 12 s (1 step) to 33 s (6 steps) on 16 vCPUs (AMD EPYC), summing to 1.7 min.", "r²SCAN single point with band energies, 3 runs (14 atoms, 4×4×4 k-mesh, bands at 15 k-points): 22 to 23 s each on 4 vCPUs (AMD EPYC), summing to 68 s.", "Together these used 32 vCPU-minutes."]}}